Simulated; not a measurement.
{"film": "amorphous In–Zn oxide (In:Zn = 1:1)", "defect": "one added H", "method": "Plane-wave PAW DFT in VASP 6.6.1, with the potentials In_d, Ga_d_GW, Zn, O and H, at 450 eV, in a periodic amorphous cell of about 72 metal atoms, made self-consistent at the one k-point (¼, ¼, ¼). Each run begins with a rough one in PBEsol, which in a charged cell gives a BRMIX warning, as it starts from neutral atoms. Every run is a single point at a structure that r²SCAN relaxed in our DFT code, in a cell that a learned potential had quenched. A defect's structure is a minimum from a search about one site. It needn't be the lowest there, nor its charge the stable one. The cell has one defect for about 100 O, and a uniform background cancels any charge. Its O are matched to the perfect film's by the least movement, which also names any vacant site, and a distance from the defect is from the nearest of that site and its H. r²SCAN and LAK are meta-GGAs, and HSE06 is a screened hybrid. A shift is a core electron's binding energy, as XPS sees it, less its element's mean in the perfect cell. An initial-state shift has no hole, and is that of the depth of r²SCAN's 1s level, for the metals too. A shift with the hole comes from the cost in total energy of taking an electron from one atom's O 1s, In 3d, Ga 2p or Zn 2p shell and out of the cell, while the valence electrons relax, without spin, and the atoms and the other core electrons are held. That cost less the 1s level's depth is set against its mean over eight O, or two atoms of that metal, drawn at random from the perfect cell, and the difference is added to the initial-state shift. A defect's cell is aligned with the perfect one on the levels of the half of the atoms that lie furthest from the defect. The atoms described are any hydroxyl's O, the nearest metal to any H on metal and, where electrons are trapped, the nearby metal or pair of metals whose spheres gain most s electrons in r²SCAN. Beside an H, those must also match the metals that hold the electrons in our DFT code. If that leaves no O or no metal, the most changed one is added, which is that within 4 Å whose 1s level the defect moves most, up or down. In, Ga and Zn count as bonded to O within 2.65, 2.35 and 2.5 Å, and to H within 2.45, 2.2 and 2.25, and H to O within 1.3.", "film's_making": "The film is modelled by 7 cubic, periodic and stoichiometric cells of 162 atoms, with no surface and no hydrogen of their own. A learned potential cooled each from a melt, at 10 K/ps from 1,900 to 700 K, at no pressure. 5 more of this film's cells were dropped for beginning to crystallise. r²SCAN relaxed the cells to zero pressure, though a cube keeps a shear stress of about 1 GPa, and aged them: it put a vacancy (neutral, and +2) or a proton at each O, or a hydride beside each metal atom, relaxed, undid that and relaxed again, and kept any form that was over 0.04 eV lower with no O–O or metal–metal bond. A wider search can still find lower ones. A sputtered or ALD film isn't made so, and its structure may differ.", "known_errors": "An initial-state shift can have the wrong sign beside a defect: in our first 450 or so defects, r²SCAN's hole added 0.4 to 1.0 eV at a hydroxyl, and took 0.3 to 1.0 eV from a metal with trapped electrons, 0.2 ± 0.1 from a hydride's metal and 0.1 ± 0.2 from an O beside a vacancy. Beside a charged defect that was alone, with no free carriers, the shifts would be roughly 0.2 eV higher for each positive charge and lower for each negative one, which can be 100% of them, and that isn't added. The few drawn atoms leave the zero of the shifts with a hole unsure by about 0.04 eV, or 8% of a shift of 0.5 eV. In five defects' cells, a cutoff of 600 eV or four k-points moved r²SCAN's shifts by at most 0.01 eV, or 2% of their mean size. Between gases, such shifts were within about 5% of those of PySCF with all electrons, though each metal had only two or three gases. No larger cell was tried, and no second code has repeated a film.", "lab_check": "Against hydroxyls' measured O 1s shifts in eight crystalline hydroxides and oxyhydroxides, r²SCAN's were 14% (0.16 eV) off on average, mostly too small, which passes our bar of 25%. LAK's and HSE06's were 12% off. In amorphous InGaZnO₄, ZnGa₂O₄ and ZnAl₂O₄, seven separations of O 1s from a metal's line, less the same in that metal's own oxide, were 92% (0.23 eV) off in r²SCAN, which misses that bar, though the sources themselves scatter by 0.1 to 0.3 eV. The shifts of metal–metal bonds in GaSe and InSe had the right sign and were 33% too small, but are too few for a test. No shift at a vacancy or a hydride was checked.", "series": "XPS shifts: added H atoms in amorphous In–Zn oxide (In:Zn = 1:1)", "cell": {"name": "cell 3, site 139", "atoms_with_no_defect": "In36 Zn36 O90", "side_Å": 12.68, "film's_density_g/cm³": 6.32}, "charge": "−1", "hydrogen_is": "a hydroxyl", "atoms_within_4_Å_of_the_defect_or_described_below,_by_their_numbers_in_this_cell,_xyz_in_Å": "H 162: 0.00 0.00 0.00; O 110: 0.33 0.47 -0.80; O 78: -0.17 -0.49 1.67; O 111: -2.45 0.33 -0.43; In 25: -1.31 0.26 -2.20; In 22: 2.50 0.35 -0.58; Zn 59: -0.08 -2.45 1.05; In 2: -0.04 1.62 2.13; In 7: -2.39 -0.60 1.51; O 150: 2.43 1.22 1.33; O 151: -0.42 2.96 0.59; O 107: -0.72 -1.80 -2.39; O 86: -1.94 -2.38 0.43; O 154: 2.42 -0.97 -2.17; O 139: -2.26 1.52 2.03; In 35: -2.52 2.40 0.07; O 74: 3.17 -1.52 0.41; O 113: 0.88 -3.46 -0.25; In 14: 1.17 -2.81 -2.30; In 8: 1.15 2.16 -3.01; In 30: 0.13 -1.07 3.74; In 12: 1.29 3.67 -0.48; Zn 69: -2.14 -2.91 -1.59", "about_this_form": ["In r²SCAN this form's highest filled level lies over the conduction edge or within 0.3 eV of it, so in a larger cell the band may take its electrons.", "Its H is bonded as at charge +1, and metals nearby trap the two further electrons. Except in Ga-rich films with no In, such forms nearly always lie over their site's form at +1 in HSE06, even with the Fermi level at the conduction edge."], "atoms": [{"line": "O 1s of atom 110", "is": "a hydroxyl's O", "neighbours_(and_how_many_O_each_metal_has)": "In at 2.16 Å (6 O), In at 2.18 Å (5 O); H at 0.986 Å", "from_the_defect_Å": 0.99, "in_the_perfect_film": "In at 2.12 Å (5 O), In at 2.25 Å (5 O), In at 2.30 Å (6 O), In at 2.33 Å (5 O)", "moved_from_there_Å": 1.33, "initial-state_shift_in_r²SCAN_eV": 0.34, "of_which_the_change_from_the_perfect_film_eV": -0.39, "shift_with_the_hole_eV": {"r²SCAN": 0.79, "LAK": 0.92, "HSE06": 0.8}}, {"line": "In 3d of atom 8", "is": "a metal with a share of the trapped electrons", "neighbours": "O at 2.05, 2.18 and 2.22 Å; nearest metal In at 2.95 Å", "from_the_defect_Å": 3.88, "in_the_perfect_film": "O at 2.00, 2.07, 2.12, 2.22 and 2.42 Å; nearest metal In at 3.19 Å", "moved_from_there_Å": 0.4, "s_electrons_gained_in_r²SCAN": 0.16, "initial-state_shift_in_r²SCAN_eV": 0.56, "of_which_the_change_from_the_perfect_film_eV": -0.01, "shift_with_the_hole_eV": {"r²SCAN": -0.16, "LAK": -0.21, "HSE06": -0.24}}, {"line": "In 3d of atom 12", "is": "a metal with a share of the trapped electrons", "neighbours": "O at 2.09, 2.10, 2.14 and 2.19 Å; nearest metal In at 2.95 Å", "from_the_defect_Å": 3.92, "in_the_perfect_film": "O at 2.07, 2.10, 2.12, 2.18 and 2.33 Å; nearest metal Zn at 3.03 Å", "moved_from_there_Å": 0.14, "s_electrons_gained_in_r²SCAN": 0.05, "initial-state_shift_in_r²SCAN_eV": 0.45, "of_which_the_change_from_the_perfect_film_eV": -0.07, "shift_with_the_hole_eV": {"r²SCAN": -0.03, "LAK": -0.11, "HSE06": -0.1}}], "other_atoms_within_4_Å": {"columns": "the atom (and its neighbours), its distance from the defect in Å, its initial-state shift in r²SCAN, and the change in that from the perfect film, in eV", "rows": ["O 78 (In3Zn) 1.74 0.09 0.10", "O 111 (In3Zn) 2.51 -0.17 -0.10", "In 25 (6 O) 2.57 0.54 -0.14", "In 22 (5 O) 2.59 0.30 -0.17", "Zn 59 (4 O) 2.67 0.15 0.06", "In 2 (6 O, was 5 O) 2.67 0.40 0.03", "In 7 (6 O) 2.89 -0.36 0.08", "O 150 (In3Zn, was In2Zn) 3.03 0.23 -0.07", "O 151 (In4) 3.05 0.30 -0.04", "O 107 (In2Zn2) 3.08 -0.06 -0.15", "O 86 (InZn3) 3.10 -0.42 -0.03", "O 154 (In3Zn) 3.39 -0.01 -0.12", "O 139 (In3Zn) 3.40 -0.06 0.00", "In 35 (6 O) 3.48 -0.01 -0.05", "O 74 (In3Zn) 3.54 -0.23 0.00", "O 113 (In3Zn) 3.58 0.33 -0.02", "In 14 (6 O) 3.81 0.04 -0.06", "In 30 (6 O) 3.89 -0.09 0.04", "Zn 69 (5 O, was 4 O) 3.95 0.08 -0.11"]}, "initial-state_shifts_in_r²SCAN_of_the_cell's_89_O_other_than_a_hydroxyl's": {"mean_change_from_the_perfect_film_of_the_10_within_4_Å_eV": -0.04, "greatest_eV": {"here": 0.55, "at_the_same_sites_in_the_perfect_film": 0.83}, "number_over_+0.8_eV": {"here": 0, "at_the_same_sites_in_the_perfect_film": 1}}, "rough_addition_to_the_shifts_beside_the_defect_if_it_were_alone,_with_no_background_or_free_carriers,_as_a_point_charge_in_the_film's_calculated_static_permittivity_eV": -0.18, "mean_seconds_for_one_hole_on_16_vCPUs,_with_the_last_two_starting_from_r²SCAN's_orbitals": {"the start in PBEsol": 201, "r²SCAN": 454, "LAK": 545, "HSE06": 2450}, "run_times": ["r²SCAN ground state, with core levels and field gradients, in VASP, 2 runs (162 to 163 atoms): 647 to 818 s each on 16 vCPUs (AMD EPYC).", "single points with a core hole in r²SCAN, then LAK, then HSE06, in VASP, 3 runs (163 atoms): 2,765 to 4,177 s each on 16 vCPUs (AMD EPYC, Intel Xeon).", "LAK ground state, with core levels and field gradients, in VASP (163 atoms): 792 s on 16 vCPUs (Intel Xeon).", "HSE06 ground state, with core levels and field gradients, in VASP (163 atoms): 2,391 s on 16 vCPUs (Intel Xeon)."]}